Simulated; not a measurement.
{"formula": "Ti4CoC2", "space_group": "Cmcm", "property": "magnetic ground state among collinear orders", "method": {"name": "r²SCAN", "program": "dft", "known_error": "On metals of V to Ni other than oxides and halides in our tests, it told rightly whether a magnet has a net moment or is an antiferromagnet in 82 of 96, made strong magnets' net moments 14% too large on average, and gave moments to 13 of 22 that have no magnetic order. Its competing phases and elements may have used any of our builds. Put on one zero, their energies agreed within 0.13 meV per atom in nine of ten, but about one magnetic run in fifty ended in another state."}, "notes": ["The moments are spins alone, and a site's is that within a sphere whose radius is about 0.4 of its atom's shortest bond.", "A label such as Ti2 counts that element's sites, in the structure's order.", "r²SCAN puts the magnetic metals Cr, Fe and Co too low in energy beside many of their compounds, so one that has been made can seem unstable, most of all where that element is among its competing phases.", "Plain r²SCAN's moments in the antiferromagnetic metals that we tested were about right where the measured ones are large, but 1 to 2 μB too high where those are about 2 μB or less. Plain r²SCAN also gives moments, small or large, to many metals that have no magnetic order."], "caution": "Some of these results are doubtful; see the notes after them.", "structure": {"cell": {"a": 3.055, "b": 10.223, "c": 11.004}, "sites": [["Ti", "4a", 0, 0, 0], ["Ti", "4c", 0, 0.4372, 0.25], ["Ti", "8f", 0, 0.269, 0.6088], ["Co", "4c", 0, 0.114, 0.25], ["C", "8f", 0, 0.3656, 0.0613]], "relaxed_in": "r²SCAN", "starting_structure": "a calculated one from the Alexandria database"}, "values": {"magnetic_order": "antiferromagnetic", "kind_of_order_is_decided_in_this_method": true, "net_moment_μB_per_formula_unit": 0.0, "site_moments_μB": {"Ti2": [0.1, -0.1], "Ti3": [0.05, -0.05], "Co": [0.62, -0.62]}, "list_of_orders": [{"order": "the ground state's order (spins opposed in all of the Co–Co pairs at 5.33 Å and all at 5.98 Å)", "energy_meV_per_magnetic_atom": -4.2}, {"order": "spins opposed in all of the Co–Co pairs at 5.33 Å and half at 5.98 Å", "energy_meV_per_magnetic_atom": -1.5}, {"order": "spins opposed in none of the Co–Co pairs at 5.33 Å and all at 5.98 Å", "energy_meV_per_magnetic_atom": -0.4}, {"order": "spins opposed in none of the Co–Co pairs at 5.33 Å and half at 5.98 Å", "energy_meV_per_magnetic_atom": -0.4}, {"order": "parallel spins", "energy_meV_per_magnetic_atom": 0}]}, "ground_state": {"method": "r²SCAN", "program": "dft", "energy_above_hull_meV_per_atom": 94}, "notes_on_the_results": {"notes": ["By their coarse meshes of k-points, the list's energies can be several meV off.", "Spins are parallel out to 3.05 Å, and opposed in all of the Co–Co pairs at 5.33 Å and in all at 5.98 Å. The spins form (010) layers 2.3 to 2.8 Å apart, two up and two down.", "This is the lowest state found from 11 collinear starts. The list's distances and energies, per Co, are from rougher runs with fewer k-points, on the structure relaxed from parallel spins. With the full k-points, and relaxed only where that promised a gain, this state lies 4.0 meV per Co below parallel spins. Relaxing this order promised next to no gain, so its structure is the one to which the parallel start relaxed. The list leaves out further states, from −0.1 up."]}}